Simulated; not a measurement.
{"formula": "RbK(BF4)2", "space_group": "R-3m", "property": "refractive index and optical absorption", "method": {"name": "r²SCAN by independent particles, moved to HSE06's gap, without excitons, local fields, phonons or spin–orbit coupling", "program": "dft", "known_error": "In our tests on 54 crystals with direct gaps over 1.2 eV, it missed the refractive index measured below the gap by 3% on average, while Abbe numbers were about a quarter too high, and absorption near the edge was often only half the measured."}, "notes": ["The onsets rest on HSE06's gap, which is too narrow in such halides, and leave out excitons, which lower a real edge and so take back part of that error. In our tests on five, that gap lay from 1.5 eV under the measured edge of absorption to 0.3 above it.", "The remaining notes are on the crystal's structure and ground state.", "The gap of a halide in r²SCAN is typically 25 to 35% too narrow, by our tests."], "structure": {"cell": {"a": 5.346, "c": 21.01}, "sites": [["Rb", "3a", 0, 0, 0], ["K", "3b", 0, 0, 0.5], ["B", "6c", 0, 0, 0.2391], ["F", "6c", 0, 0, 0.1724], ["F", "18h", 0.1425, 0.8575, 0.2617]], "relaxed_in": "r²SCAN", "starting_structure": "a calculated one, made by putting other elements into a structure from the Materials Project or the Crystallography Open Database and relaxing it with the learned potential PET-OMat"}, "values": {"refractive_index_at_long_wavelengths": 1.35, "electronic_permittivity": 1.83, "refractive_index_at_589_nm": 1.36, "birefringence_at_long_wavelengths": 0.0, "birefringence_at_589_nm": 0.0, "abbe_number": 150, "onset_of_direct_absorption_at_1_per_μm_eV": 11.03, "onset_above_band_gap_eV": 0.72, "onset_of_direct_absorption_at_10_per_μm_eV": 11.51, "direct_absorption_at_589_nm_per_μm": 0, "efficiency_of_an_ideal_solar_cell_0.5_μm_thick_by_direct_absorption_percent": 0.0}, "ground_state": {"method": "r²SCAN", "program": "dft", "energy_above_hull_meV_per_atom": 8, "magnetic_order": "none"}, "notes_on_the_results": {"notes": ["Every transition is moved up by 1.37 eV, which makes the least direct gap 10.30 eV, as in HSE06. That is also its band gap.", "The transition across r²SCAN's least direct gap, at Γ, is weak: its Kane energy 2|p|²/m is 0.13 eV, as a mean over polarisations (0.20 across c and 0.00 along c). That is summed over the 2 transitions within about 0.03 eV of the lowest. The first transition at that point whose mean Kane energy is 1 eV or more lies 0.75 eV higher.", "Direct absorption that is under 1 per μm, but can still matter in a thick piece, begins at the least direct gap of 10.30 eV.", "The polarisations' onsets lie close together: their spread, from where one reaches 1 per μm to where all do, is 0.05 eV.", "Up to 17 eV, the mean ε₂, smoothed by 0.1 eV, has peaks of 1.3 at 14.1 eV and 0.89 at 15.1 eV.", "The remaining notes are on the crystal's structure and ground state.", "The crystal's relaxation began in space group R-3 with 12 atoms in the primitive cell, and ended within 0.03 Å of the higher symmetry of space group R-3m."]}, "run_times": {"this_property": ["HSE06 single point with band energies (12 atoms, 36 k-points, bands at 2 k-points): 10 s on 16 vCPUs (Intel Xeon).", "r²SCAN single point with independent-particle optics (12 atoms, 108 k-points, 88 bands, k·p interpolation between the k-points): 38 s on 4 vCPUs (Intel Xeon).", "r²SCAN single point with independent-particle optics (12 atoms, 108 k-points, 1 k-point for the optics, 33 empty bands): 11 s on 4 vCPUs (Intel Xeon).", "Together these used 5.9 vCPU-minutes."]}}